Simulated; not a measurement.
{"formula": "Ba6Bi2AsN", "space_group": "P2_1/c", "property": "refractive index and optical absorption", "method": {"name": "r²SCAN+rVV10 by independent particles, moved to HSE06's gap, without excitons, local fields, phonons or spin–orbit coupling", "program": "dft", "known_error": "In our tests on 54 crystals with direct gaps over 1.2 eV, it missed the refractive index measured below the gap by 3% on average, while Abbe numbers were about a quarter too high, and absorption near the edge was often only half the measured."}, "notes": ["If p, d or f levels of Bi form a band edge, spin–orbit coupling mixes them, which can brighten a weak or forbidden transition, though not one that parity forbids, and can shrink the spread between polarisations.", "The onsets share the error of HSE06's gap. In our tests on 150 semiconductors to which it gave 1 to 4 eV, HSE06 missed the measured gap by 0.3 eV on average, and was up to about 1 eV too narrow in ionic ones."], "caution": "Some of these results are doubtful; see the notes after them.", "values": {"refractive_index_at_long_wavelengths": 2.95, "electronic_permittivity": 8.68, "refractive_index_at_589_nm": 3.89, "refractive_index_at_589_nm_by_polarisation": {"nearly perpendicular to the ab plane": 3.81, "at 5° from a": 3.86, "along b": 4.01}, "birefringence_at_long_wavelengths": 0.082, "birefringence_at_589_nm": 0.196, "abbe_number": null, "onset_of_direct_absorption_at_1_per_μm_eV": 1.42, "onset_above_band_gap_eV": 0.3, "onset_of_direct_absorption_at_10_per_μm_eV": 1.97, "direct_absorption_at_589_nm_per_μm": 15, "efficiency_of_an_ideal_solar_cell_0.5_μm_thick_by_direct_absorption_percent": 25.8}, "structure": {"cell": {"a": 8.05, "b": 8.342, "c": 14.088, "beta": 124.58}, "sites": [["Ba", "4e", 0.188, 0.024, 0.2671], ["Ba", "4e", 0.2586, 0.6859, 0.0412], ["Ba", "4e", 0.3601, 0.2175, 0.0433], ["Bi", "4e", 0.2657, 0.0538, 0.7505], ["As", "2a", 0, 0, 0], ["N", "2d", 0.5, 0, 0.5]], "relaxed_in": "r²SCAN+rVV10", "starting_structure": "a calculated one from the Alexandria database"}, "ground_state": {"method": "r²SCAN+rVV10", "program": "dft", "energy_above_hull_meV_per_atom": 80, "magnetic_order": "none"}, "notes_on_the_results": {"notes": ["Every transition is moved up by 0.27 eV, which makes the least direct gap 1.12 eV, as in HSE06. That is also its band gap.", "The transition across r²SCAN+rVV10's least direct gap, at Γ, is weak: its Kane energy 2|p|²/m is 0.47 eV, as a mean over polarisations. That is summed over the 2 transitions within about 0.03 eV of the lowest. The first transition at that point whose mean Kane energy is 1 eV or more lies 0.72 eV higher.", "Direct absorption that is under 1 per μm, but can still matter in a thick piece, begins at the least direct gap of 1.12 eV.", "Some polarisation reaches 1 per μm at 1.34 eV, and at 1.51 eV all of them do, a spread of 0.17 eV. The first polarisation lies along b and the last at 14° from a, 90° apart.", "Up to 8 eV, the mean ε₂, smoothed by 0.1 eV, has a peak of 13 at 2.8 eV.", "Light of 589 nm lies above the direct gap, so the index there is the real part of a complex one, which we haven't tested and which can change fast with the wavelength. The mean index doesn't rise from 656 nm to 486, where it is 3.79 and 3.71, so it has no Abbe number.", "Sunlight (AM1.5G) offers 43.7 mA/cm² above the band gap of 1.12 eV, of which a film 500 nm thick on a mirror, with no reflection at its front, absorbs 34.0. With only the radiative loss of a perfect absorber with that gap, a film's efficiency would be 25.8%.", "Spin–orbit coupling, which is left out, narrows the least direct gap by 0.10 eV, and may move the onsets by as much.", "The remaining notes are on the crystal's structure and ground state.", "Spin–orbit coupling narrows the gap in r²SCAN+rVV10 little, if at all. In our tests on such compounds of Pb, Bi or Po, that gap was typically 20 to 30% narrower than HSE06's, which may itself be too wide."]}, "run_times": {"this_property": ["HSE06 single point with band energies (20 atoms, 18 k-points, bands at 6 k-points): 39 s on 32 vCPUs (AMD EPYC).", "r²SCAN+rVV10 single point with independent-particle optics (20 atoms, 48 k-points, 24-point k-mesh for the optics, 300 bands, k·p interpolation between the k-points): 71 s on 16 vCPUs (AMD EPYC).", "r²SCAN+rVV10 single point with independent-particle optics (20 atoms, 48 k-points, 1 k-point for the optics, 95 empty bands): 41 s on 16 vCPUs (AMD EPYC).", "Together these used 51 vCPU-minutes."]}}